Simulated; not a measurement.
{"formula": "MgV3O9", "space_group": "C2/c", "property": "magnetic ground state among collinear orders", "method": {"name": "r²SCAN", "program": "dft", "known_error": "On insulators without a U in our tests, it told rightly whether a magnet has a net moment or is an antiferromagnet in 124 of 135, missed measured ordered moments by 0.4 μB on average, and gave an order to 9 of 22 that really have none. Its competing phases and elements may have used one too. Put on one zero, their energies agreed within 0.13 meV per atom in nine of ten, but about one magnetic run in fifty ended in another state."}, "notes": ["The moments are spins alone, and a site's is that within a sphere whose radius is about 0.4 of its atom's shortest bond.", "A label such as V1 counts that element's sites, in the structure's order.", "Where the moments lie on non-metals, the gap in r²SCAN can be far narrower than a hybrid functional's."], "caution": "Some of these results are doubtful; see the notes after them.", "values": {"magnetic_order": "ferromagnetic", "kind_of_order_is_decided_in_this_method": false, "net_moment_μB_per_formula_unit": 1.0, "magnetisation_T": 0.056, "site_moments_μB": {"V1": -0.1, "O3": 0.32, "O4": 0.1, "O5": 0.04}, "list_of_orders": [{"order": "parallel spins", "energy_meV_per_magnetic_atom": 0}, {"order": "spins opposed in none of the O3–O3 pairs at 4.13 Å and all at 4.46 Å", "energy_meV_per_magnetic_atom": 2.5}, {"order": "spins opposed in all of the O3–O3 pairs at 4.13 Å and all at 4.46 Å", "energy_meV_per_magnetic_atom": 2.6}, {"order": "spins opposed in all of the O3–O3 pairs at 4.13 Å and none at 4.46 Å", "energy_meV_per_magnetic_atom": 2.7}]}, "structure": {"cell": {"a": 14.189, "b": 7.21, "c": 10.144, "beta": 127.15}, "sites": [["Mg", "4c", 0.25, 0.25, 0], ["V", "4e", 0, 0.4643, 0.25], ["V", "8f", 0.1231, 0.1031, 0.1823], ["O", "4a", 0, 0, 0], ["O", "8f", 0.0748, 0.3264, 0.2007], ["O", "8f", 0.0932, 0.3878, 0.9023], ["O", "8f", 0.1688, 0.0266, 0.8451], ["O", "8f", 0.2313, 0.131, 0.1689]], "relaxed_in": "r²SCAN", "starting_structure": "a calculated one from the Alexandria database"}, "ground_state": {"method": "r²SCAN", "program": "dft", "energy_above_hull_meV_per_atom": 130}, "notes_on_the_results": {"notes": ["By their coarse meshes of k-points, the list's energies can be several meV off.", "The magnetic order is undecided, since the lowest states are too close to rank with confidence. One of them has opposed spins and no net moment, and the values are for another.", "This is the lowest state found from 11 collinear starts. The list's distances and energies, per magnetic atom, are from rougher runs with fewer k-points, on the structure relaxed from parallel spins. The list leaves out the state without moments, which lies at +101. The atoms that count as magnetic here are 2/9 of the O."]}}